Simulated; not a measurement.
{"formula": "La2InSn8", "space_group": "P4/mmm", "property": "plasma frequency and Fermi velocity", "method": {"name": "r²SCAN", "program": "The DFT code and BoltzTraP2 26.3.1", "known_error": "In our tests on 28 metals, its plasma frequencies missed the measured ones by 13% in the median and were mostly too high, most of all in the magnets Fe and FeSn, at 1.7 and 2.6 times the measured."}, "notes": ["BoltzTraP2 interpolated the bands from 8004 irreducible k-points. The sums over the Fermi surface are at 300 K, without spin–orbit coupling. The plasma frequency is Drude's, unscreened. All electrons are taken to have one mean free path λ, which isn't calculated. Correlations that make electrons heavier are left out.", "The remaining notes are on the crystal's structure and ground state.", "r²SCAN puts grey tin, the reference for Sn, about 0.1 eV per atom too far below white tin, the metal (against the real difference in Mehl et al., arXiv:2010.07168). So a metal's formation energy can be about 0.1 eV too high for each Sn atom, as our fit to measured intermetallics also finds, with a wide scatter. That changes its energy above the hull only where elemental Sn is a competing phase."], "structure": {"cell": {"a": 4.65, "c": 14.713}, "sites": [["La", "2g", 0, 0, 0.3381], ["In", "1a", 0, 0, 0], ["Sn", "2e", 0, 0.5, 0.5], ["Sn", "2h", 0.5, 0.5, 0.3147], ["Sn", "4i", 0, 0.5, 0.1533]], "relaxed_in": "r²SCAN", "starting_structure": "a calculated one from the Alexandria database"}, "values": {"plasma_frequency_eV": 4.81, "rms_fermi_velocity_1e5_m_per_s": 7.56, "resistivity_times_mean_free_path_1e-16_ohm_m2": 17.4, "lowest_plasma_frequency_eV": 3.88, "highest_plasma_frequency_eV": 5.21, "resistivity_times_mean_free_path_along_best_axis_1e-16_ohm_m2": 15.5, "resistivity_times_mean_free_path_along_worst_axis_1e-16_ohm_m2": 22.6}, "ground_state": {"method": "r²SCAN", "program": "dft", "energy_above_hull_meV_per_atom": 88, "magnetic_order": "none"}, "notes_on_the_results": {"notes": ["The plasma frequency is 5.21 eV in the ab plane and 3.88 along c, with a root mean square of 4.81. On their own k-mesh, these sums have 0.45 states per eV and atom at the Fermi level.", "The resistivity times λ is 15.5 × 10⁻¹⁶ Ω m² in the ab plane and 22.6 along c, with a harmonic mean of 17.4."]}, "run_times": {"this_property": ["r²SCAN single point with band energies (11 atoms, 144 k-points, bands at 40 k-points): 20 s on 4 vCPUs (AMD EPYC).", "r²SCAN single point with band energies, 16 runs (11 atoms, 144 k-points): from 11 s (bands at 72 k-points) to 1.9 min (bands at 2,001 k-points) on 16 vCPUs, summing to 14 min.", "BoltzTraP2, band interpolation and Boltzmann transport, 6 runs (11 atoms): from 4 s (6 bands, 40 irreducible k-points) to 91 s (7 bands, 3,045 irreducible k-points) on 4 vCPUs (AMD EPYC), summing to 2.3 min.", "BoltzTraP2, band interpolation and Boltzmann transport (11 atoms, 7 bands, 8,004 irreducible k-points): 5.4 min on 32 vCPUs (AMD EPYC).", "Together these used 6.8 vCPU-hours."]}}